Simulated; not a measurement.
{"formula": "Al5C3N", "space_group": "P6_3mc", "property": "point defect", "of": {"defect": "C vacancy", "site": ["C", "2b", "1/3", "2/3", 0.9817]}, "method": {"name": "r²SCAN supercell at one k-point, searched from several starting structures in PBEsol, corrected for its size, and set against HSE06's band edges", "program": "VASP 6.6.1, with our DFT code for the band edges and the permittivity, and pydefect 0.10.1 for the correction", "known_error": "Seven anion vacancies' levels were 0.6 eV from measured ones on average; formation energies were 0.5 eV off for Schottky and Frenkel pairs, nearly all in halides, and a like calculation of neutral oxygen vacancies was 0.8 eV off."}, "notes": ["Charges from +4 to 0 were calculated, in a supercell of 126 atoms whose images lie 8.7 Å apart. There, at one mean-value k-point, away from Γ, VASP relaxed twelve defect structures with PBEsol, and then, with r²SCAN, the best at each charge that the defect held. A relaxation stops, often at its first step in the second functional, once it is predicted to gain under 4 meV more in the first or 8 meV in the second, and that gain is counted. One that runs out of steps may have up to 50 meV left. The size correction (after Kumagai and Oba) uses a static permittivity of 13.8 to 14.4 by axis. Of three sites it is on the one that is lowest at a charge of +4, by 0.27 and 3.14 eV in PBEsol. Its other charges were started only there, and on another site its levels may differ.", "Aligned by the mean electrostatic potential, HSE06's valence-band top lies 0.52 eV below r²SCAN's, and its conduction-band bottom 0.04 eV below r²SCAN's, whose gap is 1.14 eV with the supercell's settings. Unless it is said below, a deep level stays put while those edges move, so its depth changes by that edge's shift.", "The remaining notes are on the crystal's structure and ground state.", "A real form can lie above another if it is made at high pressure or temperature. DFT can also misrank two forms, as r²SCAN puts rutile above anatase, and hcp Co above bcc.", "The gap in r²SCAN is typically 20 to 30% too narrow, by our tests."], "caution": "Some of these results are doubtful; see the notes after them.", "structure": {"cell": {"a": 3.289, "c": 21.682}, "sites": [["Al", "2a", 0, 0, 0], ["Al", "2a", 0, 0, 0.1883], ["Al", "2b", "1/3", "2/3", 0.0846], ["Al", "2b", "1/3", "2/3", 0.3028], ["Al", "2b", "1/3", "2/3", 0.8946], ["C", "2a", 0, 0, 0.0985], ["C", "2a", 0, 0, 0.3455], ["C", "2b", "1/3", "2/3", 0.9817], ["N", "2b", "1/3", "2/3", 0.218]], "relaxed_in": "r²SCAN", "starting_structure": "a measured one from the Crystallography Open Database"}, "values": {"host_band_gap_eV": 1.63, "stable_charges": [2, 1, 0], "further_charges_may_be_stable": true, "transition_levels": [{"charges": "+2/+1", "above_valence_band_eV": 1.33, "below_conduction_band_eV": 0.3}, {"charges": "+1/0", "above_valence_band_eV": 1.57, "below_conduction_band_eV": 0.06}], "formation_energy_with_fermi_level_at_valence_band_top_eV": {"+2": -0.71, "+1": 0.62, "0": 2.19}, "formation_energy_with_fermi_level_in_mid_gap_eV": 0.92, "growth_for_these_energies": {"favours_the_defect": "most", "chemical_potentials_from_elements_at_0_K_eV": {"C": -0.51}, "in_equilibrium_with": ["the phases into which the crystal would decompose, in its place", "elemental Al", "solid AlN from the Materials Project"]}, "opposite_growth": {"chemical_potentials_from_elements_at_0_K_eV": {"C": 0.0}, "in_equilibrium_with": ["the phases into which the crystal would decompose, in its place", "elemental C"], "adds_to_formation_energy_eV": 0.51}, "unpaired_electrons": {"+2": 0, "+1": 1, "0": 0}, "capture_of_a_carrier": {"charge_before": 1, "captures": "hole", "zero_phonon_line_eV": 1.33, "relaxation_energy_eV": 0.51, "mean_phonon_energy_meV": 67, "huang_rhys_factor": 7.6, "classical_barrier_to_nonradiative_capture_eV": 0.33, "emission_peak_if_radiative_eV": 0.82, "emission_width_at_300_K_eV": 0.47}}, "ground_state": {"method": "r²SCAN", "program": "our DFT code", "energy_above_hull_meV_per_atom": 55, "magnetic_order": "none"}, "notes_on_the_results": {"notes": ["At a charge of +2, its 5 nearest Al (at first 1.89 to 2.23 Å away) move by up to 0.5 Å outwards. At a charge of +1, with one unpaired electron, its 5 nearest Al (at first 1.89 to 2.23 Å away) move by up to 0.3 Å outwards and 0.1 Å inwards. At a charge of 0, its 5 nearest Al (at first 1.89 to 2.23 Å away) move by up to 0.2 Å outwards and 0.2 Å inwards.", "These energies put the crystal 55 meV per atom above its competing phases of other formulas, so it is taken as level with them, which narrows the chemical potentials' range or fixes them.", "At a charge of +1 the defect can capture a hole from the valence-band top, which frees 1.33 eV. The atoms then move, by 1.4 amu^½ Å in mass-weighted distance, and give 0.51 eV to phonons, so the emission peaks at 0.82 eV. Of that relaxation, 0.10 eV is the correction for the cell's size, mostly for the ions' polarisation beyond it. The motion and its forces are only those within the cell. By the forces that set off that motion, the phonons' mean energy is 67 meV, and so the Huang–Rhys factor is 7.6. That makes the band 0.44 eV wide at half its height in the cold, and 0.47 eV at 300 K. The two states' parabolas cross 0.33 eV up, which is the classical barrier to capture without light. Any error in HSE06's gap passes into these energies. Stiff modes rule the phonons' mean energy, so the Huang–Rhys factor is a lower bound. In our tests in GaN, this method's emission peaks were 0.15 to 0.9 eV too low.", "No run was made at a negative charge, since the search stops where PBEsol shows no level of the defect's own for more electrons, so such a state isn't ruled out. Not every starting structure settled in the search for a distortion that traps an electron at a charge of +2, so a lower state at a charge of +1 may have been missed.", "These further numbers aren't settled. At a charge of +1 the search for a trapped electron found one that is bound by 0.51 eV, but its level reached the gap's other edge, where this method can't follow it. The distortion that traps the electron costs 0.36 eV, so that its light would peak at 0.76 eV.", "N₂ is taken as no richer than at 1000 K and 1 bar, and all else is at 0 K. With the Fermi level less than 0.36 eV above the valence-band top its energy is below zero, so it would form until it had pushed the Fermi level back. No growth is in equilibrium with so unstable a crystal. Its own atoms' chemical potentials are on average 0.05 eV higher than those that are used, and one element's may be several times that, which would shift the formation energies, but not the levels.", "The charge +1 is stable by only 0.12 eV, which is within this method's error, so it may not be stable at all.", "The remaining notes are on the crystal's structure and ground state.", "Another structure of this formula, one from the Materials Project in space group P6_3/mmc, lies 9 meV per atom below the crystal."]}, "run_times": {"this_property": ["Our DFT code, r²SCAN single point (18 atoms, 98 k-points): 10 s on 4 vCPUs (AMD EPYC).", "Our DFT code, HSE06 single point (18 atoms, 128 k-points): 36 s on 16 vCPUs (AMD EPYC).", "Our DFT code, r²SCAN single point with band energies (18 atoms, 162 k-points, bands at 4 k-points): 32 s on 4 vCPUs (Intel Xeon).", "Our DFT code, r²SCAN DFPT Γ-point phonons, permittivity and Born charges with their ground state (18 atoms, 128 k-points, further k-points of its own for the field's response): 39 s on 16 vCPUs (AMD EPYC).", "pydefect, finite-size charge corrections, 21 runs: 2 to 8 s each on 4 vCPUs, summing to 71 s.", "Its runs, timed or not, include those on the perfect crystal, and any on an element, but not those behind its hull of competing phases."]}}